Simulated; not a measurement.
{"formula": "Pd8AuSb2", "space_group": "C2/m", "property": "plasma frequency and Fermi velocity", "method": {"name": "r²SCAN", "program": "The DFT code and BoltzTraP2 26.3.1", "known_error": "In our tests on 28 metals, its plasma frequencies missed the measured ones by 13% in the median and were mostly too high, most of all in the magnets Fe and FeSn, at 1.7 and 2.6 times the measured."}, "notes": ["BoltzTraP2 interpolated the bands from 6994 irreducible k-points. The sums over the Fermi surface are at 300 K, without spin–orbit coupling. The plasma frequency is Drude's, unscreened. All electrons are taken to have one mean free path λ, which isn't calculated. Correlations that make electrons heavier are left out."], "structure": {"cell": {"a": 14.632, "b": 4.067, "c": 6.518, "beta": 111.1}, "sites": [["Pd", "4i", 0.0909, 0, 0.4597], ["Pd", "4i", 0.1742, 0, 0.9234], ["Pd", "4i", 0.3454, 0, 0.7749], ["Pd", "4i", 0.4641, 0, 0.2625], ["Au", "2a", 0, 0, 0], ["Sb", "4i", 0.2967, 0, 0.3293]], "relaxed_in": "r²SCAN", "starting_structure": "a calculated one from the Alexandria database"}, "values": {"plasma_frequency_eV": 4.11, "rms_fermi_velocity_1e5_m_per_s": 4.66, "resistivity_times_mean_free_path_1e-16_ohm_m2": 14.6, "lowest_plasma_frequency_eV": 3.88, "highest_plasma_frequency_eV": 4.3, "resistivity_times_mean_free_path_along_best_axis_1e-16_ohm_m2": 13.3, "resistivity_times_mean_free_path_along_worst_axis_1e-16_ohm_m2": 16.2}, "ground_state": {"method": "r²SCAN", "program": "dft", "energy_above_hull_meV_per_atom": 39, "magnetic_order": "none"}, "notes_on_the_results": {"notes": ["The plasma frequency is 4.30 eV along b, 4.15 at 21° from [101] and 3.88 at 23° from [10−1], with a root mean square of 4.11. On their own k-mesh, these sums have 0.49 states per eV and atom at the Fermi level.", "The resistivity times λ is 13.3 × 10⁻¹⁶ Ω m² along b, 14.5 at 13° from the normal to the bc plane and 16.2 at 13° from c, with a harmonic mean of 14.6."]}, "run_times": {"this_property": ["r²SCAN single point with band energies, 18 runs (11 atoms, 240 k-points): from 14 s (bands at 121 k-points) to 35 s (bands at 914 k-points) on 16 vCPUs, summing to 8.2 min.", "BoltzTraP2, band interpolation and Boltzmann transport, 4 runs (11 atoms, 6 bands): from 5 s (121 irreducible k-points) to 39 s (2,577 irreducible k-points) on 4 vCPUs (AMD EPYC), summing to 59 s.", "BoltzTraP2, band interpolation and Boltzmann transport (11 atoms, 6 bands, 6,994 irreducible k-points): 2.2 min on 32 vCPUs (AMD EPYC).", "Together these used 3.4 vCPU-hours."]}}